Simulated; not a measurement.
{"film": "amorphous In–Ga–Zn oxide (In:Ga:Zn = 3:1:2)", "defect": "one added H", "method": "Plane-wave PAW DFT in VASP 6.6.1, with the potentials In_d, Ga_d_GW, Zn, O and H, at 450 eV, in a periodic amorphous cell of about 72 metal atoms, made self-consistent at the one k-point (¼, ¼, ¼). Each run begins with a rough one in PBEsol, which in a charged cell gives a BRMIX warning, as it starts from neutral atoms. Every run is a single point at a structure that r²SCAN relaxed in our DFT code, in a cell that a learned potential had quenched. A defect's structure is a minimum from a search about one site. It needn't be the lowest there, nor its charge the stable one. The cell has one defect for about 100 O, and a uniform background cancels any charge. Its O are matched to the perfect film's by the least movement, which also names any vacant site, and a distance from the defect is from the nearest of that site and its H. r²SCAN and LAK are meta-GGAs, and HSE06 is a screened hybrid. A quadrupole coupling, as NMR sees it, is C_Q = eQV_zz/h, where V_zz is the largest principal value in size of the electric field gradient at the nucleus, with the atoms at rest and no spin. η is that tensor's asymmetry, from 0 to 1, and near 1 the sign of C_Q means little. Q is 2.85783 for ²H, −25.58 for ¹⁷O, 772 for ¹¹⁵In, 107 for ⁷¹Ga and 122 for ⁶⁷Zn, in mb (Pyykkö, Mol. Phys. 116, 1328, 2018), the last good to 8%. The cores are frozen, so their polarisation is left out. The atoms described are any H, any hydroxyl's O, the nearest metal to any H on metal and, where electrons are trapped, the nearby metal or pair of metals whose spheres gain most s electrons in r²SCAN. Beside an H, those must also match the metals that hold the electrons in our DFT code. If that leaves no O or no metal, the most changed one is added, which is that within 4 Å whose 1s level the defect moves most, up or down. In, Ga and Zn count as bonded to O within 2.65, 2.35 and 2.5 Å, and to H within 2.45, 2.2 and 2.25, and H to O within 1.3.", "film's_making": "The film is modelled by 7 cubic, periodic and stoichiometric cells of 168 atoms, with no surface and no hydrogen of their own. A learned potential cooled each from a melt, at 10 K/ps from 1,900 to 700 K, at no pressure. 1 more of this film's cells was dropped for beginning to crystallise. r²SCAN relaxed the cells to zero pressure, though a cube keeps a shear stress of about 1 GPa, and aged them: it put a vacancy (neutral, and +2) or a proton at each O, or a hydride beside each metal atom, relaxed, undid that and relaxed again, and kept any form that was over 0.04 eV lower with no O–O or metal–metal bond. A wider search can still find lower ones. A sputtered or ALD film isn't made so, and its structure may differ.", "known_errors": "Against PySCF's r²SCAN with all electrons in 11 small molecules, the gradients at In, Ga and Zn were on average 10 to 12% too small with the usual potentials, and 2 to 4% with semicore ones, which free the next s and p shells. With either they were about 4% too small at O, and 3% too large at H. In four cells of amorphous InGaZnO₄, semicore potentials raised In's by 10%, Ga's by 9% and Zn's by 4%. No value here is corrected for that. In five defects' cells with the usual potentials, a cutoff of 600 eV or four k-points moved an element's in r²SCAN by under 1% on average. No larger cell was tried, and no second code has repeated a film.", "lab_check": "Against seven measured couplings of Zn, Ga and O in crystalline oxides and hydroxides, r²SCAN's median miss was 20%, which misses our bar of 15%, LAK's 20% and HSE06's 18%. r²SCAN's were 20 to 26% too small at three Ga, 43% at the one Zn, and up to 17% too large at three O. With semicore potentials, which we tried afterwards, its median miss was 18%. We found none at In or H, or in a film.", "series": "Quadrupole couplings: added H atoms in amorphous In–Ga–Zn oxide (In:Ga:Zn = 3:1:2)", "cell": {"name": "cell 7, site 76", "atoms_with_no_defect": "In36 Ga12 Zn24 O96", "side_Å": 12.89, "film's_density_g/cm³": 6.19}, "charge": "−1", "hydrogen_is": "H on metal", "atoms_within_4_Å_of_the_defect_or_described_below,_by_their_numbers_in_this_cell,_xyz_in_Å": "H 168: 0.00 0.00 0.00; Zn 64: -1.62 -0.14 -0.17; Zn 68: 1.16 0.41 -1.29; O 139: -1.73 -0.77 -2.02; O 156: 1.48 2.28 -0.63; Zn 67: 0.38 2.80 0.85; O 83: -1.14 2.19 1.83; O 152: 1.33 -1.12 -2.56; O 117: 0.32 -0.10 3.12; O 122: 2.88 -0.43 1.50; O 91: -3.05 1.23 -0.14; O 108: 0.30 1.44 -2.98; O 129: -0.90 -2.90 1.56; O 76: -3.11 -1.38 0.31; O 144: 1.93 -3.08 0.18; Zn 65: 2.11 0.62 2.91; Ga 39: -0.74 1.32 3.39; O 107: 3.32 0.53 -1.64; In 11: -0.43 -2.32 -2.93; Ga 45: 0.22 -3.74 0.39; Ga 46: 2.70 -2.25 1.62; In 32: -1.73 0.96 -3.33; O 111: 1.74 2.56 2.37; In 30: 0.38 3.39 -2.08; Ga 36: -2.68 -2.43 1.70", "about_this_form": ["This form came from a search for H on metal, which usually isn't the lowest at this charge: in r²SCAN a hydroxyl beside a metal–metal bond is often lower.", "The film doesn't go back once this defect is undone, so its changes include a lasting rearrangement."], "nuclei": [{"nucleus": "²H of atom 168", "is": "an H on metal", "neighbours_(and_how_many_O_each_metal_has)": "Zn at 1.64 Å (3 O), Zn at 1.79 Å (4 O); nearest O at 2.77 and 2.79 Å", "C_Q_MHz": {"r²SCAN": 0.061, "LAK": 0.062, "HSE06": 0.063}, "η": {"r²SCAN": 0.29, "LAK": 0.29, "HSE06": 0.29}}, {"nucleus": "¹⁷O of atom 83", "is": "the most changed O within 4 Å", "neighbours_(and_how_many_O_each_metal_has)": "Ga at 1.83 Å (4 O), Zn at 1.90 Å (4 O), In at 2.15 Å (5 O)", "from_the_defect_Å": 3.08, "in_the_perfect_film": "Ga at 1.88 Å (4 O), Zn at 1.99 Å (4 O), Zn at 2.17 Å (4 O), In at 2.38 Å (6 O)", "moved_from_there_Å": 0.55, "in_the_perfect_film_in_r²SCAN": {"C_Q_MHz": 2.67, "η": 0.78}, "C_Q_MHz": {"r²SCAN": 5.28, "LAK": 4.95, "HSE06": 5.46}, "η": {"r²SCAN": 0.57, "LAK": 0.64, "HSE06": 0.53}}, {"nucleus": "⁶⁷Zn of atom 64", "is": "the nearest metal to an H on metal", "neighbours": "O at 1.96, 1.98 and 2.00 Å; H at 1.64 Å; nearest metal Zn at 3.05 Å", "from_the_defect_Å": 1.64, "in_the_perfect_film": "O at 1.89, 1.93, 2.05 and 2.17 Å; nearest metal Ga at 3.12 Å", "moved_from_there_Å": 0.45, "in_the_perfect_film_in_r²SCAN": {"C_Q_MHz": -24.8, "η": 0.7}, "C_Q_MHz": {"r²SCAN": -18.5, "LAK": -18.8, "HSE06": -19.8}, "η": {"r²SCAN": 0.97, "LAK": 0.97, "HSE06": 0.9}}], "other_atoms_within_4_Å": {"columns": "the atom (and its neighbours), its distance from the defect in Å, C_Q in MHz in the perfect film in r²SCAN, the same here in r²SCAN, LAK and HSE06, and η here in r²SCAN", "rows": ["Zn 68 (4 O and 1 H, was 4 O) 1.79 -29.1 -23.4 -23.9 -23.9 0.65", "O 139 (In3Zn, was In2Zn2) 2.77 -2.36 1.69 1.67 1.76 0.94", "O 156 (In2Zn2) 2.79 1.42 1.35 -1.31 1.46 0.99", "Zn 67 (4 O) 2.95 -14.4 -26.8 -27.2 -28.1 0.56", "O 152 (In3Zn) 3.09 -2.30 -2.25 -2.07 -2.41 0.55", "O 117 (InGaZn) 3.14 5.03 5.29 4.88 5.51 0.35", "O 122 (InGaZn) 3.28 5.05 5.13 4.76 5.34 0.16", "O 91 (In3Zn) 3.29 0.38 -1.33 -1.28 -1.30 0.66", "O 108 (In3Zn) 3.32 3.03 2.35 2.10 2.57 0.29", "O 129 (InGa2) 3.41 4.95 5.11 4.72 5.33 0.80", "O 76 (InGaZn, was In2GaZn) 3.42 -3.08 3.32 3.12 3.47 0.74", "O 144 (InGa2) 3.64 5.41 5.61 5.24 5.82 0.32", "Zn 65 (4 O) 3.65 14.6 12.9 13.0 13.2 0.68", "Ga 39 (4 O) 3.72 22.5 24.4 24.4 25.4 0.27", "O 107 (In3Zn, was In4) 3.74 1.61 2.32 2.10 2.52 0.06", "In 11 (6 O) 3.76 209 -134 -132 -143 0.70", "Ga 45 (4 O) 3.77 11.4 12.0 12.0 12.5 0.32", "Ga 46 (4 O) 3.87 18.8 19.2 19.1 19.8 0.56", "In 32 (6 O) 3.87 -282 176 175 184 0.73", "O 111 (In2Zn2) 3.89 -1.52 -1.68 -1.65 1.82 0.97", "In 30 (6 O) 3.99 -261 -315 -313 -334 0.30", "Ga 36 (4 O) 4.00 -12.6 -14.7 -14.7 -15.4 0.79"]}, "run_times": ["r²SCAN ground state, with core levels and field gradients, in VASP, 2 runs (168 to 169 atoms): 721 to 739 s each on 16 vCPUs (AMD EPYC).", "LAK ground state, with core levels and field gradients, in VASP (169 atoms): 639 s on 16 vCPUs (Intel Xeon).", "HSE06 ground state, with core levels and field gradients, in VASP (169 atoms): 3,056 s on 16 vCPUs (AMD EPYC)."]}